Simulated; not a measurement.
{"formula": "HgH2S", "space_group": "C2/m", "property": "relaxed structure and formation energy", "method": {"name": "r²SCAN+rVV10", "program": "our DFT code", "known_error": "On layered crystals in our tests, it missed measured formation enthalpies by 0.08 eV per atom and volumes by 1.9% on average. Its competing phases and elements may have used any of our builds. Put on one zero, their energies agreed within 0.13 meV per atom in nine of ten, but about one magnetic run in fifty ended in another state."}, "notes": ["The values with spin–orbit coupling rest on a further run, with no atom moved. All the others leave it out. In our tests on six compounds, our DFT code and VASP differed by 0.01 eV per atom on average in the coupling's effect on the formation energy.", "The hull is built from a list of measured and predicted phases of these elements, in the same method. Most of those were relaxed by a learned potential and then loosely by DFT, which in a few left the potential's cell as it was.", "The formation energy leaves out zero-point energy, which matters with so much hydrogen.", "A label such as H1 counts that element's sites, in the structure's order.", "Our list of phases has no other structure of this formula, so none was compared.", "The gap in r²SCAN+rVV10 is typically 20 to 30% too narrow, by our tests.", "With spin–orbit coupling a gap in r²SCAN+rVV10 is usually too narrow, so it needn't be nearer the real one than the gap without."], "structure": {"cell": {"a": 5.681, "b": 5.32, "c": 9.769, "beta": 91.18}, "sites": [["Hg", "4i", 0.2493, 0, 0.4149], ["H", "4i", 0.0884, 0, 0.7966], ["H", "4i", 0.2274, 0, 0.9804], ["S", "4i", 0.3082, 0, 0.8515]], "relaxed_in": "r²SCAN+rVV10", "before_relaxation": {"source": "a calculated one from the Alexandria database", "space_group": "P-1", "cell": {"a": 3.93, "b": 5.014, "c": 10.128, "alpha": 88.81, "beta": 87.52, "gamma": 88.02}, "sites": [["Hg", "2i", 0.2468, 0.2478, 0.0657], ["H", "2i", 0.0263, 0.1586, 0.6784], ["H", "2i", 0.307, 0.2254, 0.5183], ["S", "2i", 0.3232, 0.2792, 0.648]]}}, "values": {"formation_energy_eV_per_atom": -0.058, "energy_above_hull_meV_per_atom": 73, "cohesive_energy_eV_per_atom": 2.18, "band_gap_eV": 1.41, "gap_is_direct": false, "least_direct_gap_eV": 1.79, "density_g_per_cm3": 5.28, "volume_Å3_per_atom": 18.45, "magnetic_order": "none", "formation_energy_with_spin_orbit_eV_per_atom": -0.043, "band_gap_with_spin_orbit_eV": 1.3, "least_direct_gap_with_spin_orbit_eV": 1.68, "dimensions_of_bonding": 2, "is_polar": false, "nearest_neighbours_Å": {"H–S": 1.35, "Hg–Hg": 3.14}, "neighbours": {"Hg": "4 Hg (2 at 3.14, 1 at 3.27 and 1 at 3.31 Å)", "H1": "1 S at 1.35 Å, facing 2 S at 3.15 Å (S–H···S 114°, beyond van der Waals contact)", "H2": "1 S at 1.35 Å, facing 2 S at 3.13 Å (S–H···S 121°, beyond van der Waals contact)", "S": "2 H at 1.35 Å (92° apart)"}, "lowest_mixture_of_other_formulas": [{"formula": "H2S", "space_group": "Pbcm", "share_of_atoms": 0.75, "formation_energy_eV_per_atom": -0.175, "structure_is_from": "the Materials Project"}, {"formula": "Hg", "share_of_atoms": 0.25}], "energy_above_that_mixture_meV_per_atom": 73}, "notes_on_the_results": {"notes": ["DFT reaches this structure both by itself and after a learned potential has taken the relaxation's first steps. No distortion of lower symmetry was looked for, except any that an order of spins or orbitals brings, so the crystal may be unstable against one.", "The crystal's relaxation began in space group P-1 with 8 atoms in the primitive cell, and ended within 0.03 Å of the higher symmetry of space group C2/m.", "The strongest bonds, judged by their lengths, form layers and separate H₂S groups, and the shortest contact between those is H–H at 2.62 Å. That joins two of one kind of part, and not parts of different kinds. Between atoms other than H it is S–S at 3.59 Å.", "The formation energy is relative to solid Hg, H₂ molecules and orthorhombic S₈.", "No moments survive from a start with parallel spins.", "The band gap is indirect, from a point near k = (0, 0.32, 0.5) to the zone-boundary point k = (1, 0, 0). The least direct gap lies at the zone-boundary point k = (1, 0, 0). Here k is in the reciprocal axes of the conventional cell."]}, "run_times": {"relaxation_and_ground_state": ["The learned potential PET-MAD, first guess at the structure, which DFT may not use (8 atoms): 17 s on 4 vCPUs (AMD EPYC).", "Our DFT code, r²SCAN+rVV10 single point, 3 runs (8 atoms): from 6 s (50 k-points) to 16 s (60 k-points, spin-polarised) on 4 vCPUs (Intel Xeon), summing to 32 s.", "Our DFT code, r²SCAN+rVV10 relaxation, 5 runs (8 atoms): from 6 s (32 k-points, 8 steps) to 35 s (256 k-points, 9 steps) on 16 vCPUs (Intel Xeon), summing to 68 s.", "Our DFT code, r²SCAN+rVV10 relaxation (8 atoms, 40 k-points, 12 steps): 35 s on 4 vCPUs (Intel Xeon).", "Our DFT code, r²SCAN+rVV10 single point with band energies (8 atoms, 60 k-points, bands at 227 k-points): 4 s on 16 vCPUs (Intel Xeon).", "Our DFT code, r²SCAN+rVV10 single point with band energies (8 atoms, 60 k-points, bands at 22 k-points): 6 s on 4 vCPUs (Intel Xeon).", "Our DFT code, r²SCAN+rVV10+SOC single point with band energies, 2 runs (8 atoms, 50 k-points): 7 s (bands at 15 k-points) and 10 s (with a search for the band edges over many further k-points) on 16 vCPUs (Intel Xeon).", "Together these used 30 vCPU-minutes."]}}